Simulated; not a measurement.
{"title": "H* + H* → H₂(g), at neighbouring atoms of two dimers in one row (Si–H and Si–H) on H-covered Si(001)-2×1, with one Ga atom in the nearest like top site that isn't bonded to the site", "sort": "recombinative desorption", "process": "epitaxy on Si from the vapour, or its doping, pretreatment or contamination", "equation": "H* + H* → H₂(g)", "surface": "H-covered Si(001)-2×1, with one Ga atom in the nearest like top site that isn't bonded to the site: rows of dimers, eight to a cell. Each dangling bond bears H, except on Ga. The site is neighbouring atoms of two dimers in one row (Si and Si), which each bear H. In the equation, * marks a group on the surface.", "series": [{"series": "recombinative desorption, as a guest atom changes (reaction: H* + H* → H₂(g); crystal: Si; face: (001)-2×1; cover of the other sites: H; at neighbouring atoms of two dimers in one row (Si–H and Si–H))", "what_changes": "a guest atom", "here": "with one Ga atom in the nearest like top site that isn't bonded to the site"}, {"series": "recombinative desorption, as the site changes (reaction: H* + H* → H₂(g); crystal: Si; face: (001)-2×1; cover of the other sites: H; a guest atom: with one Ga atom in the nearest like top site that isn't bonded to the site)", "what_changes": "the site", "here": "at neighbouring atoms of two dimers in one row (Si–H and Si–H)"}, {"series": "recombinative desorption, as the cover of the other sites changes (reaction: H* + H* → H₂(g); crystal: Si; face: (001)-2×1; a guest atom: with one Ga atom in the nearest like top site that isn't bonded to the site; at neighbouring atoms of two dimers in one row (Si–H and Si–H))", "what_changes": "the cover of the other sites", "here": "H"}, {"series": "recombinative desorption, as the reaction changes (crystal: Si; face: (001)-2×1; cover of the other sites: H; site: neighbouring atoms of two dimers in one row; a guest atom: with one Ga atom in the nearest like top site that isn't bonded to the site)", "what_changes": "the reaction", "here": "H* + H* → H₂(g), at neighbouring atoms of two dimers in one row (Si–H and Si–H)"}], "method": {"slab": "The slab has 7 atomic layers, and was built at the bulk's r²SCAN+rVV10 lattice constants. Its lowest two layers are held, as is the underside's ending of H. The top's reconstruction and cover were chosen, and weren't tested against others. For this record DFT relaxed all but the 64 held atoms of the slab's 159 (GaSi₁₁₁H₄₇), in a periodic cell of 15.37 by 15.37 Å at 90° (2.36 nm²) that is 25 Å high.", "dft": "Plane-wave PAW DFT in our DFT code, with a cutoff of 510 eV (around which the plane waves fade out), the single k-point (0.25, 0.25), Gaussian smearing of 0.02 eV and a dipole correction. Each gas is one molecule in a box, at the same cutoff. Structures were converged on r²SCAN+rVV10's own forces, to 0.03 eV/Å unless a doubt says otherwise, by our optimiser, in which a learned potential only chooses the next point. Each energy is then a single point with a search for lower electronic states, magnetic ones included. The values in HSE06-D3(BJ), rev-vdW-DF2 and RPBE are such single points on r²SCAN+rVV10's structures, and not those methods' own minima or saddles. RPBE has no dispersion term, so can put a state that dispersion binds, as it does a large adsorbed molecule, far too high.", "search": "Paths were searched with the potential PET-MAD (PET-MAD-S 1.6, learned from r²SCAN without spin), with D3(BJ) added. From 1 choice of reacting atoms it relaxed 95 poses with the bonds half made, tried to climb from 1 of them to saddles, and drove the bonds from 10 other starts, and found 11 paths, repeats included. One of the lowest paths was then tried in DFT. Each saddle has a negative curvature in DFT, and was followed down on both sides. A lower path, or another reaction altogether, may exist.", "zero_point_terms": "They are harmonic, from the vibrations of 11 atoms at and around the reacting bonds, with all the others held. Each is for r²SCAN+rVV10's own states, and needn't suit a method whose value is between others."}, "known_errors": ["This sort of step missed our check against measurements. Against 6 measured barriers to the desorption of H₂ from Si, Ge and diamond, and of HCl and HBr from Ge, with zero-point terms added and the lowest of our mechanisms for each, r²SCAN+rVV10 was off by 0.33 eV on average (15% of their mean size), and too high in 4. On the same structures the error was 0.34 eV (15%) in HSE06-D3(BJ), 0.43 eV (19%) in rev-vdW-DF2, 0.49 eV (21%) in RPBE. Of 8 differences over 0.3 eV between those cases, r²SCAN+rVV10 had the right sign in 8, and was off by 0.63 eV (39%) on average. Most of the references rest on desorption peaks with an assumed prefactor, and are uncertain by about 15%. The largest misses, on diamond, are each for one mechanism. ", "In 94 random steps of this kind, a second search with two to four times the tries found a path more than 0.1 eV lower, or one with no barrier, in 6, where barriers averaged 1.0 eV. Six slower ones hadn't ended, and neither search can find a mechanism that wasn't among its routes.", "On our structures, mostly of non-metals, VASP's single points repeated 133 of r²SCAN+rVV10's barriers to 0.008 eV on average (1% of their mean size), and 159 reaction energies to 0.012 eV (1%). A finer k-mesh moved such values by under 0.01 eV on average (under 1%), and by 0.17 eV at most.", "Energies are electronic ones, extrapolated to no smearing, with no zero-point, thermal or entropy terms and no spin–orbit coupling. They hold for this slab and coverage, and the slab's size wasn't varied for this case."], "reacting_bonds": {"site_and_mechanism": "the two groups join and leave", "bonds_to_form": ["H158–H159"], "bonds_to_break": ["Si11–H158", "Si15–H159"]}, "outcome": "One saddle was found on the path.", "values": [{"quantity": "barrier", "definition": "The energy of the saddle less that of the surface before the step.", "eV": {"r²SCAN+rVV10": 2.31, "HSE06-D3(BJ)": 2.29, "rev-vdW-DF2": 2.06, "RPBE": 2.1}, "agreement": "The slab's 3 methods with dispersion span 0.25 eV, or 11% of r²SCAN+rVV10's value.", "zero_point_term_to_add_eV": {"r²SCAN+rVV10": -0.1}}, {"quantity": "reverse barrier", "definition": "The energy of the saddle less that of the path's end.", "eV": {"r²SCAN+rVV10": 0.06, "HSE06-D3(BJ)": 0.05, "rev-vdW-DF2": -0.08, "RPBE": 0.01}, "agreement": "The slab's 3 methods with dispersion disagree on the sign, and span 0.14 eV.", "zero_point_term_to_add_eV": {"r²SCAN+rVV10": 0.02}}, {"quantity": "largest rise", "definition": "Each method's own largest rise from one state to a later one, between the reactants and the products, among the states that it calculated. In r²SCAN+rVV10 it's from the surface before the step to the saddle.", "eV": {"r²SCAN+rVV10": 2.31, "HSE06-D3(BJ)": 2.32, "rev-vdW-DF2": 2.22, "RPBE": 2.1}, "agreement": "The slab's 3 methods with dispersion span 0.10 eV, or 4% of r²SCAN+rVV10's value.", "zero_point_term_to_add_eV": {"r²SCAN+rVV10": -0.1}}, {"quantity": "reaction energy", "definition": "The energy of the products apart less that of the surface before the step. It's negative where the step releases energy. The surface after is the lowest of 2 relaxed forms.", "eV": {"r²SCAN+rVV10": 2.3, "HSE06-D3(BJ)": 2.32, "rev-vdW-DF2": 2.22, "RPBE": 2.07}, "agreement": "The slab's 3 methods with dispersion agree on the sign, and span 0.10 eV, or 4% of r²SCAN+rVV10's value. RPBE, without dispersion, has the same sign as r²SCAN+rVV10.", "zero_point_term_to_add_eV": {"r²SCAN+rVV10": -0.16}}, {"quantity": "reaction energy before anything leaves", "definition": "The energy of the path's end less that of the surface before the step.", "eV": {"r²SCAN+rVV10": 2.26, "HSE06-D3(BJ)": 2.24, "rev-vdW-DF2": 2.14, "RPBE": 2.09}, "agreement": "The slab's 3 methods with dispersion agree on the sign, and span 0.12 eV, or 5% of r²SCAN+rVV10's value. RPBE, without dispersion, has the same sign as r²SCAN+rVV10.", "zero_point_term_to_add_eV": {"r²SCAN+rVV10": -0.12}}, {"quantity": "desorption energy of what leaves", "definition": "The energy of the products apart less that of the path's end. It includes the surface's relaxation afterwards, and no barrier to it was searched for.", "eV": {"r²SCAN+rVV10": 0.04, "HSE06-D3(BJ)": 0.08, "rev-vdW-DF2": 0.08, "RPBE": -0.02}, "agreement": "The slab's 3 methods with dispersion agree on the sign, and span 0.04 eV.", "zero_point_term_to_add_eV": {"r²SCAN+rVV10": -0.04}}], "rate_constants": {"about": "log₁₀ of rates in s⁻¹ over one saddle at one site, by harmonic transition-state theory. Each takes its method's energies, and r²SCAN+rVV10's quantum vibrations of the atoms that the zero-point terms cover, with those under 50 cm⁻¹ raised to that. The spread is that of the methods with dispersion. It isn't the whole error, since tunnelling, other paths, anharmonic motion and the other atoms' entropy are left out. None is given where a barrier is too low for the theory, or from a molecule that the method binds by under 3kT. They haven't been checked against measurements, and aren't rates of growth or etching.", "tables": [{"of": "From the surface before the step over the saddle.", "rates": [{"celsius": 400, "log10_per_second": {"r²SCAN+rVV10": -2.9, "HSE06-D3(BJ)": -2.7, "rev-vdW-DF2": -1.0, "RPBE": -1.3}, "spread_in_decades": 1.9}, {"celsius": 600, "log10_per_second": {"r²SCAN+rVV10": 1.0, "HSE06-D3(BJ)": 1.2, "rev-vdW-DF2": 2.5, "RPBE": 2.3}, "spread_in_decades": 1.5}, {"celsius": 800, "log10_per_second": {"r²SCAN+rVV10": 3.5, "HSE06-D3(BJ)": 3.6, "rev-vdW-DF2": 4.7, "RPBE": 4.5}, "spread_in_decades": 1.2}, {"celsius": 1000, "log10_per_second": {"r²SCAN+rVV10": 5.2, "HSE06-D3(BJ)": 5.3, "rev-vdW-DF2": 6.2, "RPBE": 6.1}, "spread_in_decades": 1.0}]}]}, "states": {"about": "All of these are r²SCAN+rVV10's, unless a key names another method. An atom's number is its place in the cell, and a bonded neighbour is any atom within about 1.3 times the sum of the covalent radii, which at a saddle can be a mere contact. Energies count from the surface before the step, with any arriving gas far away. An imaginary wavenumber is from DFT's curvature along a direction that the optimiser's model gave, so its size is a lower limit. Stiff vibrations are the harmonic ones above 1300 cm⁻¹, of the atoms around the reacting bonds alone. Bader's charges are left out where their basins were doubtful, and on a slab with covalent bonds between like atoms, where their signs can mislead. Löwdin's are on another scale, and are too positive by the electrons that their orbitals miss, as their mean shows. Atoms' moments are Hirshfeld's. A slab's gap and edges are those of the whole thin slab at its k-points, surface states and underside included, so they aren't the material's own. Those points omit Γ, so they can overstate even the slab's gap, and serve only to compare states. Where a molecule has no bound empty level, its LUMO is a state of its box. The dipole is the whole cell's, and is positive where its positive end is on top.", "in_order": [{"state": "the surface before the step", "is": "a minimum", "energy_eV": 0.0, "lengths_Å": {"H158–H159": 3.79, "Si11–H158": 1.49, "Si15–H159": 1.49}, "stiff_vibrations_per_cm": [2153, 2155, 2158, 2162], "bonded_neighbours_Å": {"Si11": "H158 1.49, Si23 2.34, Si27 2.34, Si12 2.41", "Si15": "H159 1.49, Si31 2.34, Si27 2.34, Si16 2.41", "H158": "Si11 1.49", "H159": "Si15 1.49"}, "loewdin_charges_e": {"Si11": 0.16, "Si15": 0.15, "H158": -0.05, "H159": -0.04, "mean of all atoms": 0.04}, "gap_eV": {"r²SCAN+rVV10": 1.76, "HSE06-D3(BJ)": 2.21}, "band_edges_from_the_vacuum_eV": {"r²SCAN+rVV10": {"highest_filled": -5.26, "lowest_empty": -3.5}, "HSE06-D3(BJ)": {"highest_filled": -5.49, "lowest_empty": -3.28}}, "dipole_e_Å": 0.28}, {"state": "the path's start", "is": "a minimum", "energy_eV": 0.0, "lengths_Å": {"H158–H159": 3.79, "Si11–H158": 1.49, "Si15–H159": 1.49}}, {"state": "the saddle", "is": "a saddle", "energy_eV": 2.31, "lengths_Å": {"H158–H159": 0.8, "Si11–H158": 2.29, "Si15–H159": 2.28}, "angles_deg": {"Si11–H158–H159": 129, "Si15–H159–H158": 130}, "imaginary_wavenumber_per_cm": 322, "stiff_vibrations_per_cm": [2154, 2157, 3171], "bonded_neighbours_Å": {"Si11": "Si27 2.31, Si23 2.33, Si12 2.40", "Si15": "Si27 2.32, Si31 2.35, Si16 2.40", "H158": "H159 0.80", "H159": "H158 0.80"}, "loewdin_charges_e": {"Si11": 0.04, "Si15": 0.01, "H158": 0.01, "H159": 0.02, "mean of all atoms": 0.04}, "moments_muB": {"cell": 0.0, "Si15": 0.28, "Si11": -0.28}, "gap_eV": {"r²SCAN+rVV10": 1.19, "HSE06-D3(BJ)": 1.52}, "dipole_e_Å": 0.25}, {"state": "the path's end", "is": "a minimum", "energy_eV": 2.26, "lengths_Å": {"H158–H159": 0.75, "Si11–H158": 3.13, "Si15–H159": 3.03}, "stiff_vibrations_per_cm": [2156, 2159, 4319], "bonded_neighbours_Å": {"Si11": "Si23 2.32, Si27 2.32, Si12 2.40", "Si15": "Si27 2.32, Si31 2.33, Si16 2.40", "H158": "H159 0.75", "H159": "H158 0.75"}, "loewdin_charges_e": {"Si11": 0.03, "Si15": 0.02, "H158": 0.03, "H159": 0.03, "mean of all atoms": 0.04}, "moments_muB": {"cell": 0.0, "Si15": 0.53, "Si11": -0.52}, "gap_eV": {"r²SCAN+rVV10": 1.17, "HSE06-D3(BJ)": 1.47}, "dipole_e_Å": 0.26}, {"state": "the surface after the step", "is": "a minimum", "stiff_vibrations_per_cm": [2156, 2160], "bonded_neighbours_Å": {"Si11": "Si23 2.32, Si27 2.33, Si12 2.40", "Si15": "Si27 2.33, Si31 2.33, Si16 2.40"}, "loewdin_charges_e": {"Si11": 0.03, "Si15": 0.02, "mean of all atoms": 0.04}, "moments_muB": {"cell": 0.0, "Si15": 0.57, "Si11": -0.55}, "gap_eV": {"r²SCAN+rVV10": 1.18, "HSE06-D3(BJ)": 1.49}, "band_edges_from_the_vacuum_eV": {"r²SCAN+rVV10": {"highest_filled": -5.03, "lowest_empty": -3.84}, "HSE06-D3(BJ)": {"highest_filled": -5.18, "lowest_empty": -3.69}}, "dipole_e_Å": 0.26}, {"state": "the leaving gas", "is": "a molecule of H₂", "lengths_Å": {"H158–H159": 0.74}, "stiff_vibrations_per_cm": [4427], "bonded_neighbours_Å": {"H158": "H159 0.74", "H159": "H158 0.74"}, "loewdin_charges_e": {"H158": 0.04, "H159": 0.04, "mean of all atoms": 0.04}, "homo_lumo_gap_eV": {"r²SCAN+rVV10": 10.91, "HSE06-D3(BJ)": 11.48}}]}, "structures": {"about": "Positions in Å of the reacting groups and the atoms that hold them, with the vacuum along +z. The slab is periodic in its plane, so two bonded atoms may be printed a cell apart. The minima and saddles are r²SCAN+rVV10's.", "the path's start": "Si11 8.42 7.73 14.99; Si12 10.83 7.69 14.99; Si15 8.41 11.53 14.98; Si16 10.82 11.53 14.98; Si23 7.74 5.85 13.79; Si27 7.80 9.63 13.76; Si31 7.80 13.43 13.76; H158 7.89 7.74 16.39; H159 7.87 11.53 16.38", "the saddle": "Si11 8.43 7.79 14.93; Si12 10.83 7.70 14.98; Si15 8.42 11.50 14.95; Si16 10.82 11.53 14.98; Si23 7.73 5.86 13.82; Si27 7.77 9.65 13.72; Si31 7.79 13.43 13.78; H158 8.17 9.23 16.68; H159 8.16 10.03 16.68", "the path's end": "Si11 8.44 7.73 14.92; Si12 10.84 7.69 14.99; Si15 8.43 11.55 14.93; Si16 10.83 11.54 14.98; Si23 7.73 5.84 13.78; Si27 7.76 9.64 13.79; Si31 7.79 13.45 13.75; H158 8.22 9.28 17.63; H159 8.21 10.02 17.54"}, "run_times": ["relaxations with the learned potential PET-MAD and D3(BJ) (159 atoms): 36 s on 8 vCPUs (AMD EPYC).", "search for the step's paths with the learned potential PET-MAD and D3(BJ) (159 atoms): 1,448 s on 16 vCPUs (AMD EPYC).", "r²SCAN+rVV10 relaxation in our DFT code, with the learned potential PET-MAD choosing the steps, 3 runs (157 to 159 atoms): 98 to 395 s each on 16 vCPUs (AMD EPYC, Intel Xeon).", "r²SCAN+rVV10 single point in our DFT code, with a search for lower electronic states, 7 runs (157 to 159 atoms): 154 to 491 s each on 16 vCPUs (AMD EPYC, Intel Xeon).", "r²SCAN+rVV10 search for saddles and their ends in our DFT code, with the learned potential PET-MAD choosing the steps (159 atoms): 1,502 s on 16 vCPUs (AMD EPYC).", "r²SCAN+rVV10 relaxation of a molecule in our DFT code, with the learned potential PET-MAD choosing the steps (2 atoms): 53 s on 8 vCPUs (Intel Xeon).", "r²SCAN+rVV10 single point of a molecule in our DFT code, with a search for lower electronic states (2 atoms): 49 s on 8 vCPUs (AMD EPYC).", "rev-vdW-DF2 single point of a molecule in our DFT code, with a search for lower electronic states (2 atoms): 16 s on 8 vCPUs (AMD EPYC).", "RPBE single point of a molecule in our DFT code, with a search for lower electronic states (2 atoms): 8 s on 8 vCPUs (AMD EPYC).", "HSE06-D3(BJ) single point of a molecule in our DFT code, with a search for lower electronic states (2 atoms): 12 s on 8 vCPUs (Intel Xeon).", "rev-vdW-DF2 single point in our DFT code, with a search for lower electronic states (159 atoms): 90 s on 16 vCPUs (AMD EPYC).", "RPBE single point in our DFT code, with a search for lower electronic states (159 atoms): 155 s on 16 vCPUs (Intel Xeon).", "HSE06-D3(BJ) single point in our DFT code, with a search for lower electronic states (159 atoms): 20 s on one H200.", "rev-vdW-DF2 single points on 3 structures in our DFT code, with a search for lower electronic states (159 atoms): 572 s on 16 vCPUs (AMD EPYC).", "RPBE single points on 3 structures in our DFT code, with a search for lower electronic states (159 atoms): 471 s on 16 vCPUs (AMD EPYC).", "HSE06-D3(BJ) single points on 3 structures in our DFT code, with a search for lower electronic states (159 atoms): 79 s on one H200.", "r²SCAN+rVV10 force constants by finite differences in our DFT code, 4 runs (157 to 159 atoms): 1,031 to 8,223 s each on 16 vCPUs (AMD EPYC, Intel Xeon).", "r²SCAN+rVV10 force constants by finite differences in our DFT code (2 atoms): 34 s on 8 vCPUs (Intel Xeon)."]}